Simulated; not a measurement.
{"formula": "Y5Zn4Al", "space_group": "P4/mmm", "property": "relaxed structure and formation energy", "method": {"name": "r²SCAN", "program": "dft", "known_error": "On alloys and other crystals with few anions or none in our tests, it missed measured formation enthalpies by 0.05 eV per atom and volumes by 1.5% on average. Its competing phases and elements may have used any of our builds. Put on one zero, their energies agreed within 0.13 meV per atom in nine of ten, but about one magnetic run in fifty ended in another state."}, "notes": ["A learned potential took the relaxation's first steps, and DFT finished it. No distortion of lower symmetry was looked for, except any that an order of spins or orbitals brings, so the crystal may be unstable against one.", "The hull is built from a list of measured and predicted phases of these elements, in the same method. Most of those were relaxed by a learned potential and then loosely by DFT, which in a few left the potential's cell as it was.", "In our tests the cohesive energies of 22 transition metals missed by 0.4 eV per atom on average, and a compound carries its elements' errors in proportion.", "The states at the Fermi level are averaged over about 0.1 eV.", "A label such as Y1 counts that element's sites, in the structure's order.", "The formation energy is relative to hcp Y (ferromagnetic in r²SCAN, unlike the real metal; the moments lower that metal by about 40 meV per Y atom), hcp Zn and fcc Al.", "Our list of phases has no other structure of this formula, so none was compared."], "structure": {"cell": {"a": 3.565, "c": 17.959}, "sites": [["Y", "1a", 0, 0, 0], ["Y", "2g", 0, 0, 0.1985], ["Y", "2g", 0, 0, 0.3963], ["Zn", "2h", 0.5, 0.5, 0.0998], ["Zn", "2h", 0.5, 0.5, 0.2973], ["Al", "1d", 0.5, 0.5, 0.5]], "relaxed_in": "r²SCAN", "before_relaxation": {"source": "a calculated one from the Alexandria database", "space_group": "P4/mmm", "cell": {"a": 3.58, "c": 18.019}, "sites": [["Y", "1a", 0, 0, 0], ["Y", "2g", 0, 0, 0.1988], ["Y", "2g", 0, 0, 0.3967], ["Zn", "2h", 0.5, 0.5, 0.1], ["Zn", "2h", 0.5, 0.5, 0.2975], ["Al", "1d", 0.5, 0.5, 0.5]]}}, "values": {"formation_energy_eV_per_atom": -0.402, "energy_above_hull_meV_per_atom": 2, "cohesive_energy_eV_per_atom": 3.41, "band_gap_eV": 0.0, "states_at_fermi_level_per_eV_per_atom": 0.78, "unenhanced_sommerfeld_coefficient_mJ_per_K2_per_mol_of_atoms": 1.83, "density_g_per_cm3": 5.33, "volume_Å3_per_atom": 22.82, "magnetic_order": "none", "dimensions_of_bonding": 3, "is_polar": false, "nearest_neighbours_Å": {"Y–Zn": 3.08, "Y–Al": 3.13}, "neighbours": {"Y1": "8 Zn at 3.09 Å and 6 Y at 3.56 Å", "Y2": "8 Zn at 3.08 Å and 6 Y (1 at 3.55 and 5 at 3.56 Å)", "Y3": "4 Zn at 3.08 Å, 4 Al at 3.13 Å and 5 Y (1 at 3.55 and 4 at 3.56 Å)", "Zn1": "8 Y (4 at 3.08 and 4 at 3.09 Å)", "Zn2": "8 Y at 3.08 Å [cube]", "Al": "8 Y at 3.13 Å"}, "shortest_distances_of_other_pairs_Å": {"Zn–Zn": 3.55, "Al–Al": 3.56, "Zn–Al": 3.64}, "lowest_mixture_of_other_formulas": [{"formula": "YZn", "space_group": "Pm-3m", "share_of_atoms": 0.8, "formation_energy_eV_per_atom": -0.386}, {"formula": "YAl", "space_group": "Pbcm", "share_of_atoms": 0.2, "formation_energy_eV_per_atom": -0.479, "structure_is_by_analogy": true}], "energy_above_that_mixture_meV_per_atom": 2}, "notes_on_the_results": {"notes": ["The relaxed crystal is itself among the listed phases, one from Alexandria.", "No lower state came from starting with parallel or opposed spins."]}, "run_times": {"relaxation_and_ground_state": ["The learned potential PET-MAD, first guess at the structure, which DFT may not use (10 atoms): 12 s on 4 vCPUs (AMD EPYC).", "r²SCAN single point, 14 runs (10 atoms): from 7 s (162 k-points, light settings) to 23 s (144 k-points, spin-polarised, light settings) on 4 vCPUs (AMD EPYC), summing to 3.3 min.", "r²SCAN single point, 6 runs (20 atoms, spin-polarised, light settings): from 7 s (72 k-points) to 21 s (98 k-points) on 16 vCPUs (AMD EPYC), summing to 76 s.", "r²SCAN relaxation (10 atoms, 256 k-points, 4 steps): 10 s on 16 vCPUs (AMD EPYC).", "r²SCAN single point with band energies (10 atoms, 256 k-points, bands at 124 k-points): 8 s on 16 vCPUs (AMD EPYC).", "Together these used 39 vCPU-minutes."]}}